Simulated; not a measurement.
{"formula": "PdPtSe2", "space_group": "P-4m2", "property": "Bader charges", "method": {"name": "r²SCAN, with Bader's analysis of the density", "program": "our DFT code", "known_error": "In our tests on over 100 crystals, our DFT code's and VASP's mean charges of an element differed by 0.01 e in the median, and by about 0.3 e at most, in perchlorates, where our DFT code's match a calculation with all the electrons."}, "notes": ["Sites are numbered by element in the order of the structure's list, and are given only where an element's atoms differ by 0.05 e or more.", "A Bader charge is not an oxidation state: in a salt it's usually smaller, and in an alloy it also counts how the atoms share the space.", "Our own script averages the atoms' charges, and gives any maximum of the density on a bond between two like atoms of a non-metal or metalloid to those atoms.", "Electrons between the atoms, as in an electride, count as an atom's unless the density has a maximum there.", "The values leave out spin–orbit coupling."], "structure": {"cell": {"a": 3.671, "c": 12.924}, "sites": [["Pd", "2g", 0, 0.5, 0.1257], ["Pt", "2g", 0, 0.5, 0.6244], ["Se", "1a", 0, 0, 0], ["Se", "1d", 0, 0, 0.5], ["Se", "2e", 0, 0, 0.2514]], "relaxed_in": "r²SCAN", "starting_structure": "a calculated one, made by putting other elements into a structure from the Materials Project or the Crystallography Open Database and relaxing it with the learned potential PET-OMat"}, "values": {"mean_charges_e": {"Pd": 0.21, "Pt": 0.07, "Se": -0.14}, "charges_of_unlike_sites_e": {"Se1": -0.23, "Se2": -0.06, "Se3": -0.14}, "mean_basin_volumes_Å3": {"Pd": 20.9, "Pt": 23.1, "Se": 21.5}}, "ground_state": {"method": "r²SCAN", "program": "our DFT code", "energy_above_hull_meV_per_atom": 26, "magnetic_order": "none"}, "notes_on_the_results": {"notes": ["The remaining notes are on the crystal's structure and ground state.", "Spin–orbit coupling takes the ground state's density of states at the Fermi level from 0.12 to 0.15 per eV per atom."]}, "run_times": {"this_property": ["Our DFT code, r²SCAN single point with Bader charges (8 atoms, 512 k-points): 29 s on 4 vCPUs (AMD EPYC)."]}}